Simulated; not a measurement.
{"formula": "LuVO4", "space_group": "I4_1/a", "property": "point defect", "of": {"defect": "Cl on O's site"}, "method": {"name": "r²SCAN supercell at one k-point, searched from several starting structures in PBEsol, relaxed in VASP, given its energies by single points in our DFT code, corrected for its size, and set against HSE06's band edges", "program": "VASP 6.6.1 for the supercells' structures, with our DFT code for their energies, our DFT code for the band edges and the permittivity, and pydefect 0.10.1 for the correction", "known_error": "Twenty donors' levels were 0.15 eV from measured ones on average, but the seven deeper than 0.1 eV were 0.4 off and the worst 1.4; formation energies were 0.5 eV off for Schottky and Frenkel pairs, nearly all in halides, and a like calculation of neutral oxygen vacancies was 0.8 eV off. All those tests but the oxygen vacancies' had VASP's energies for the supercells, and not our DFT code's. The cells weren't relaxed again in our DFT code, which would usually change the energies only slightly. A capture's relaxation and emission peak are more sensitive to that."}, "notes": ["Charges from +1 to −1 were calculated, in a supercell of 60 atoms whose images lie 9.6 Å apart. There, at one mean-value k-point, away from Γ, VASP relaxed nine defect structures with PBEsol, and then, with r²SCAN, the best at each charge that the defect held. A relaxation stops, often at its first step in the second functional, once it is predicted to gain under 4 meV more in the first or 8 meV in the second, and that gain is counted. One that runs out of steps may have up to 50 meV left. The size correction (after Kumagai and Oba) uses a static permittivity of 12.2 to 17.7 by axis.", "Only the nearest neighbours are listed, so longer bonds may be left out. In such a compound of V, HSE06's gap may be too wide as well as too narrow, and the levels' depths err with it. The edges' error also passes into the formation energies of charged states, and of those with a shallow or localised carrier.", "The remaining notes are on the crystal's structure and ground state.", "A real form can lie above another if it is made at high pressure or temperature. DFT can also misrank two forms, as r²SCAN puts rutile above anatase, and hcp Co above bcc.", "In our tests on thirteen oxides of pentavalent V, the gap in r²SCAN was from 13% narrower than the measured one to 30% wider, and more often wider."], "caution": "Some of these results are doubtful; see the notes after them.", "values": {"host_band_gap_eV": 4.17, "stable_charges": [1, 0], "further_charges_may_be_stable": true, "transition_levels": [{"charges": "+1/0", "above_valence_band_eV": 2.91, "below_conduction_band_eV": 1.26}], "formation_energy_with_fermi_level_at_valence_band_top_eV": {"+1": -1.13, "0": 1.78}, "formation_energy_with_fermi_level_in_mid_gap_eV": 0.95, "growth_for_these_energies": {"favours_the_defect": "most", "chemical_potentials_from_elements_at_0_K_eV": {"Cl": -1.33, "O": -2.54}, "in_equilibrium_with": ["solid LuCl₃ from Alexandria", "solid V₄O₇ from the Materials Project", "solid LuOCl (structure by analogy)"]}, "unpaired_electrons": {"+1": 0, "0": 1}, "capture_of_a_carrier": {"charge_before": 0, "captures": "hole", "zero_phonon_line_eV": 2.91, "relaxation_energy_eV": 0.78, "mean_phonon_energy_meV": 80, "huang_rhys_factor": 9.7, "classical_barrier_to_nonradiative_capture_eV": 1.46, "emission_peak_if_radiative_eV": 2.13, "emission_width_at_300_K_eV": 0.61}}, "structure": {"origin_choice": 2, "cell": {"a": 4.97, "c": 10.991}, "sites": [["Lu", "4a", 0, 0.25, 0.125], ["V", "4b", 0, 0.25, 0.625], ["O", "16f", 0.1502, 0.006, 0.2938]], "relaxed_in": "r²SCAN", "starting_structure": "a calculated one from the Materials Project"}, "ground_state": {"method": "r²SCAN", "program": "our DFT code", "energy_above_hull_meV_per_atom": 21, "magnetic_order": "none"}, "notes_on_the_results": {"notes": ["Aligned by the mean electrostatic potential, HSE06's valence-band top lies 0.71 eV below r²SCAN's, and its conduction-band bottom 0.56 eV above r²SCAN's, whose gap is 2.91 eV with the supercell's settings. Unless it is said below, a deep level stays put while those edges move, so its depth changes by that edge's shift.", "The formation energies and levels are from single points in our DFT code with r²SCAN, at the same k-point, on the structures that VASP relaxed: the perfect cell's and the defect's at charges of +1 and 0. The elements' energies are our DFT code's too, as the chemical potentials are. The structures, the spins, the orbitals that decide which states count and the relaxation that follows a capture are VASP's. So are r²SCAN's own gap and band edges above, and the energy by which the perfect crystal traps a carrier, which therefore compares only roughly with the energies here.", "At a charge of +1, it has 1 V at 2.33 Å, 2 Lu at 2.56 to 2.60 Å and 5 O at 2.72 to 2.83 Å, where O had 1 V at 1.72 Å, 2 Lu at 2.30 to 2.34 Å and 5 O at 2.67 to 2.84 Å, and one V atom has moved 0.8 Å away from the defect's site. At a charge of 0, with one unpaired electron and 81% of the atoms' spin on one V, it has 2 V at 2.32 to 2.83 Å, 2 Lu at 2.53 to 2.57 Å and 2 O at 2.71 to 2.75 Å, where O had 2 V at 1.72 to 2.84 Å, 2 Lu at 2.30 to 2.34 Å and 2 O at 2.67 Å, and one V atom has moved 0.7 Å away from the defect's site.", "At a charge of 0 the defect can capture a hole from the valence-band top, which frees 2.91 eV. The atoms then move, by 1.8 amu^½ Å in mass-weighted distance, and give 0.78 eV to phonons, so the emission peaks at 2.13 eV. Of that relaxation, 0.28 eV is the correction for the cell's size, mostly for the ions' polarisation beyond it. The motion and its forces are only those within the cell. By the forces that set off that motion, the phonons' mean energy is 80 meV, and so the Huang–Rhys factor is 9.7. That makes the band 0.59 eV wide at half its height in the cold, and 0.61 eV at 300 K. The two states' parabolas cross 1.5 eV up, which is the classical barrier to capture without light. Any error in HSE06's gap passes into these energies. Stiff modes rule the phonons' mean energy, so the Huang–Rhys factor is a lower bound. The hole is taken from its band's edge, though by this method it first traps itself in this crystal, by 0.23 eV, which would lower the zero-phonon line by as much. In our tests in GaN, this method's emission peaks were 0.15 to 0.9 eV too low.", "At a charge of −1 the extra electrons spread widely from each of the search's usual starting structures that settled in PBEsol, whose conduction band lies too low. So three distorted starting structures were relaxed again at a k-point where that band lies 0.11 eV higher. None gave a settled structure with those electrons localised in the gap. A DX centre isn't ruled out.", "Cl₂ and O₂ are taken as no richer than at 1000 K and 1 bar, and all else is at 0 K. With the Fermi level less than 1.13 eV above the valence-band top its energy is below zero, so it would form until it had pushed the Fermi level back.", "The remaining notes are on the crystal's structure and ground state.", "The crystal's relaxation began in space group C2/c with 12 atoms in the primitive cell, and ended within 0.03 Å of the higher symmetry of space group I4_1/a.", "The crystal lies 21 meV per atom above another structure of this formula, a measured one (COD 9013518) in space group I4_1/amd."]}, "run_times": {"this_property": ["Our DFT code, r²SCAN single point, 4 runs: from 6 s (12 atoms, 75 k-points) to 2.6 min (60 atoms, 1 k-point, spin-polarised) on 4 vCPUs, summing to 3.4 min.", "Our DFT code, HSE06 single point with band energies (12 atoms, 75 k-points, bands at 2 k-points): 39 s on 16 vCPUs (AMD EPYC).", "Our DFT code, r²SCAN single point with band energies (12 atoms, 128 k-points, bands at 4 k-points): 9 s on 4 vCPUs (AMD EPYC).", "Our DFT code, r²SCAN DFPT Γ-point phonons, permittivity and Born charges with their ground state (12 atoms, 128 k-points, further k-points of its own for the field's response): 24 s on 16 vCPUs (AMD EPYC).", "pydefect, finite-size charge corrections, 10 runs: 2 s each on 4 vCPUs (Intel Xeon), summing to 20 s.", "Its runs, timed or not, include those on the perfect crystal, and any on an element, but not those behind its hull of competing phases."]}}